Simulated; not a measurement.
{"formula": "LaYO2I2", "space_group": "P4mm", "property": "band gap", "method": {"name": "HSE06, without phonons or spin–orbit coupling, but for the values that name the coupling", "program": "dft", "known_error": "In our tests on crystals other than halides to which it gave 4 to 6 eV, HSE06 missed 14 measured band gaps by 0.4 eV on average, nearly always too narrow, and 28 edges of absorption by as much, either way."}, "notes": ["HSE06's band edges were sought on its k-mesh, at points where the ground state's bands lie at or near their edges, and where its own levels pointed to a narrower gap. So a place that symmetry doesn't fix is usually taken from those bands, and is only rough.", "The change that spin–orbit coupling makes to the gap is from HSE06 made self-consistent with it.", "Coordinates of k are in the reciprocal axes of the conventional cell."], "values": {"band_gap_eV": 4.41, "gap_type": "indirect", "valence_top_at": "R", "conduction_bottom_at": "near k = (0.5, 0.43, 0)", "least_direct_gap_eV": 4.61, "least_direct_gap_at": "Γ", "band_gap_with_spin_orbit_eV": 4.08, "least_direct_gap_with_spin_orbit_eV": 4.25}, "structure": {"cell": {"a": 4.031, "c": 9.222}, "sites": [["La", "1a", 0, 0, 0], ["Y", "1b", 0.5, 0.5, 0.2473], ["O", "2c", 0.5, 0, 0.1345], ["I", "1a", 0, 0, 0.451], ["I", "1b", 0.5, 0.5, 0.7926]], "relaxed_in": "r²SCAN+rVV10", "starting_structure": "a calculated one from the Open Quantum Materials Database"}, "ground_state": {"method": "r²SCAN+rVV10", "program": "dft", "energy_above_hull_meV_per_atom": 21, "band_gap_eV": 3.75, "band_gap_with_spin_orbit_eV": 3.45, "magnetic_order": "none"}, "run_times": {"this_property": ["HSE06 single point with band energies, 2 runs (6 atoms): 9 s (36 k-points, bands at 6 k-points) and 9 s (32 k-points, bands at 1 k-point) on 16 vCPUs (Intel Xeon).", "HSE06+SOC single point with band energies (6 atoms, 32 k-points, bands at 1 k-point): 53 s on 16 vCPUs (Intel Xeon).", "Together these used 19 vCPU-minutes."]}}